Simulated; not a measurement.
{"material": "amorphous SiO₂/largely crystalline HfO₂ with an oxide layer of Tl, at 3.6×10¹⁴ cations/cm²", "family": "thinner and thicker dipole layers between amorphous silica and largely crystalline hafnia", "design": {"dopant": "Tl", "codopant": null, "share": 50, "cations": 4}, "added_cations_1e14_per_cm2": {"Tl": 3.63}, "method": "Learned potentials made this structure. NEP89 quenched the two films, and PET-MAD relaxed them, and then, with every mass set to 25 u, melted the middle of the stack at 5000 K, held it at 3200 K for 4.5 ps, cooled it to 1400 K in 9 ps and then to 100 K, and relaxed it. r²SCAN at 500 eV (PAW, Γ point, dipole correction) then relaxed it for up to 12 steps, towards 0.12 eV/Å. Atoms tagged 0 stayed where the potentials put them, and those tagged 2 moved as one body. The undoped stacks' and crystalline oxides' values were calculated beforehand in the DFT code, with the same PAW files. A threshold shift is the vacuum step of a blank, which is the same stack with a layer of HfO₂, less this stack's. The blank's layer has as many cations as this one. What HSE06 adds to the blank is taken from a blank with eight. No cell was tested for whether bonds still join the silica to the hafnia.", "check_against_measurements": "At this dose the method failed its check. With La, Al and Y, mean shifts from the blank were 0.165 V off, where predicting no shift gives 0.166, though the three came out in the measured order. From the stack with no layer, which wasn't the check's zero, they were 0.05 V off. The measured values were interpolated or scaled from other doses, and the other elements and quantities are unchecked at this one. No measured shift was compared for Tl.", "limits": "There is no silicon channel, gate metal or fixed charge, and the layer was put at the interface by hand. The potentials have no explicit long-range electrostatics. PET-MAD's energies favour large dipoles more than r²SCAN's do, so it probably exaggerates differences between layers. The slab's free faces can set its gap. The melt's height is fixed by an assumed volume for each oxide, which the added thickness mostly repeats.", "note": "This is one small glass. Its step scatters from glass to glass by 0.6 to 1.2 V, depending on the layer, so only the mean of many is a prediction. A state's shares are as the DFT code divides it among the atoms, and another division would give other shares.", "zero_of_the_shifts": "The blank only adds HfO₂ to HfO₂, which should shift nothing, yet its vacuum step lies 0.21 ± 0.05 V from that of the stack with no layer, for an unknown cause. So the zero of these shifts is unsure by about that much, and those from the blank were mostly more negative than the measured ones.", "threshold_shift_of_all_cells_V": {"mean": -0.675, "standard_error": 0.078, "cells": 127, "mean_from_the_stack_with_no_layer": -0.463}, "r2SCAN": {"vacuum_step_hafnia_less_silica_eV": 0.113, "slab_gap_eV": 3.395, "highest_filled_state_shares": {"Si": 0.0, "O": 0.61, "Hf": 0.05, "Tl": 0.34}, "lowest_empty_state_shares": {"Si": 0.15, "O": 0.54, "Hf": 0.03, "Tl": 0.28}, "threshold_shift_V": -1.919, "largest_force_left_eV_per_angstrom": 0.08, "dopants": {"Tl": {"effective_coordination_number": 3.17, "oxygen_bond_angstrom": 2.533, "share_of_its_oxygens_on_Si": 0.23, "share_of_its_oxygens_on_Hf": 0.77}}, "Si_O_Si_bridges": 47, "oxygens_on_one_Si": 2, "O_O_bonds": 0}, "structure_from_the_learned_potentials": {"cell_angstrom": [10.5, 10.5, 28.0], "elements": "Si O O Si O O Si O O O O O O O O O O O Si Si O Si O O O O Si Si O O Si O O Si Si O Si O Si Si O O O O Si Si O O O O O O O Si Si O O O Si Si Si O O Si O O O Si O O O Si O Hf Hf O Hf O O O Hf O O Hf O O O O O O Hf Hf Hf O O O O Hf O Hf Hf O O Hf Hf O O Hf O Hf Hf O Hf O Hf O Hf O O O O O Hf O O Hf O O O Hf O O O O O O O O O O O Hf O Hf Tl O Tl O Tl Tl", "tags": "110110010111001001101111011001000100010100000111100100100011011010001010111222122112212221121211222211121221122221121111221122121121211221221112111111", "positions_angstrom": [[4.294, 9.723, 11.582], [3.582, 6.794, 9.79], [6.627, 9.704, 5.503], [9.553, 1.739, 11.989], [7.701, 6.268, 12.398], [6.718, 4.893, 7.697], [4.509, 2.993, 8.41], [5.884, 2.915, 9.268], [7.6, 8.615, 7.795], [0.347, 0.762, 12.289], [5.22, 5.886, 11.574], [7.211, 9.826, 10.211], [5.556, 5.339, 5.36], [1.045, 4.351, 6.02], [4.273, 9.828, 9.97], [8.348, 3.036, 8.36], [1.243, 9.675, 5.634], [7.366, 4.738, 10.305], [0.904, 6.134, 11.314], [0.204, 8.68, 6.41], [4.008, 8.192, 12.011], [7.347, 9.971, 11.83], [2.998, 0.149, 12.026], [0.979, 7.236, 10.117], [4.457, 6.346, 7.479], [8.155, 0.86, 12.117], [3.805, 6.718, 11.377], [7.862, 9.688, 6.58], [9.864, 2.401, 6.323], [0.745, 4.626, 10.648], [4.021, 10.445, 8.519], [7.293, 3.114, 5.912], [2.915, 6.08, 5.386], [0.699, 3.114, 9.989], [3.371, 5.82, 8.542], [4.822, 3.277, 6.83], [7.117, 3.914, 8.94], [9.81, 2.418, 10.524], [1.555, 5.878, 6.276], [6.798, 6.054, 11.077], [3.652, 4.265, 8.959], [3.831, 10.454, 5.399], [1.917, 5.953, 7.857], [3.85, 1.557, 8.609], [6.113, 4.17, 6.358], [1.591, 0.561, 11.262], [6.878, 7.266, 10.001], [10.254, 6.706, 12.34], [5.737, 10.137, 12.247], [1.891, 1.73, 6.252], [5.171, 9.845, 7.538], [1.815, 2.029, 10.565], [8.015, 0.734, 7.068], [0.844, 2.901, 6.757], [8.836, 7.287, 13.046], [9.223, 9.119, 5.902], [2.683, 10.059, 7.684], [0.941, 3.118, 8.37], [0.316, 8.61, 9.587], [7.728, 8.519, 9.407], [2.395, 0.167, 6.197], [2.424, 6.094, 11.998], [8.2, 8.761, 12.532], [8.362, 2.306, 6.889], [1.109, 9.859, 10.281], [4.749, 7.971, 5.48], [0.517, 7.113, 6.019], [4.431, 6.442, 5.865], [9.254, 8.399, 9.93], [0.293, 8.938, 8.017], [9.4, 2.81, 13.142], [5.069, 9.499, 5.939], [8.959, 7.295, 14.652], [6.185, 5.49, 18.475], [9.042, 4.114, 17.325], [3.665, 9.147, 20.821], [4.782, 7.398, 21.11], [6.147, 0.395, 22.582], [7.914, 6.052, 17.551], [3.663, 5.652, 20.821], [4.78, 0.397, 21.107], [2.4, 6.138, 16.778], [6.183, 2.827, 13.724], [7.446, 9.141, 22.211], [3.665, 2.149, 20.819], [10.306, 7.431, 18.763], [8.915, 5.644, 20.822], [6.191, 2.141, 20.624], [8.59, 0.391, 22.632], [8.141, 3.896, 15.55], [7.899, 2.365, 14.403], [2.197, 9.145, 22.214], [1.268, 5.638, 18.389], [3.341, 3.899, 22.634], [2.121, 3.791, 18.202], [8.259, 0.688, 15.387], [8.59, 3.89, 22.631], [4.78, 3.9, 21.107], [8.594, 7.393, 22.638], [7.442, 2.14, 22.208], [3.588, 0.347, 17.364], [2.284, 0.385, 18.892], [10.351, 5.608, 16.844], [2.194, 2.147, 22.21], [3.734, 7.429, 17.415], [0.898, 3.898, 22.583], [8.916, 9.141, 20.821], [1.128, 9.104, 18.517], [7.34, 3.678, 18.284], [10.034, 7.393, 21.113], [10.03, 3.892, 21.108], [0.945, 9.136, 20.63], [7.445, 5.642, 22.211], [10.236, 0.26, 18.925], [6.297, 9.298, 18.483], [3.346, 7.4, 22.64], [8.97, 0.246, 17.181], [7.918, 8.801, 17.434], [4.972, 9.196, 17.017], [4.947, 0.37, 19.027], [6.193, 9.139, 20.626], [6.153, 7.393, 22.584], [5.978, 2.201, 18.491], [4.956, 3.916, 19.033], [6.148, 3.896, 22.582], [2.194, 5.648, 22.214], [4.872, 1.872, 16.906], [0.941, 2.141, 20.626], [9.864, 2.178, 17.147], [1.07, 2.094, 18.376], [6.192, 5.643, 20.625], [2.498, 9.087, 16.935], [0.942, 5.641, 20.628], [10.24, 3.982, 19.008], [7.368, 0.651, 18.32], [3.34, 0.399, 22.632], [8.914, 2.14, 20.818], [2.432, 7.417, 18.957], [0.903, 7.392, 22.589], [0.899, 0.397, 22.583], [5.06, 5.889, 16.936], [9.262, 7.373, 16.77], [5.304, 7.427, 18.97], [10.03, 0.392, 21.108], [3.238, 3.807, 15.935], [2.045, 1.444, 16.619], [4.48, 2.979, 12.273], [10.349, 9.2, 16.769], [6.191, 5.351, 14.709], [1.267, 10.103, 14.853]]}, "structure_after_r2SCAN": {"cell_angstrom": [10.5, 10.5, 28.0], "elements": "Si O O Si O O Si O O O O O O O O O O O Si Si O Si O O O O Si Si O O Si O O Si Si O Si O Si Si O O O O Si Si O O O O O O O Si Si O O O Si Si Si O O Si O O O Si O O O Si O Hf Hf O Hf O O O Hf O O Hf O O O O O O Hf Hf Hf O O O O Hf O Hf Hf O O Hf Hf O O Hf O Hf Hf O Hf O Hf O Hf O O O O O Hf O O Hf O O O Hf O O O O O O O O O O O Hf O Hf Tl O Tl O Tl Tl", "tags": "110110010111001001101111011001000100010100000111100100100011011010001010111222122112212221121211222211121221122221121111221122121121211221221112111111", "positions_angstrom": [[4.248, 9.727, 11.576], [3.525, 6.808, 9.78], [6.627, 9.704, 5.503], [9.499, 1.773, 11.963], [7.588, 6.273, 12.38], [6.718, 4.893, 7.697], [4.509, 2.993, 8.41], [5.889, 2.909, 9.244], [7.6, 8.615, 7.795], [0.31, 0.827, 12.273], [5.14, 5.866, 11.522], [7.156, 9.85, 10.155], [5.556, 5.339, 5.36], [1.045, 4.351, 6.02], [4.227, 9.807, 9.96], [8.348, 3.036, 8.36], [1.243, 9.675, 5.634], [7.352, 4.759, 10.285], [0.832, 6.142, 11.316], [0.204, 8.68, 6.41], [3.96, 8.194, 12.0], [7.288, 9.995, 11.778], [2.955, 0.155, 12.013], [0.922, 7.236, 10.112], [4.457, 6.346, 7.479], [8.119, 0.868, 12.042], [3.741, 6.724, 11.37], [7.862, 9.688, 6.58], [9.864, 2.401, 6.323], [0.71, 4.631, 10.638], [4.021, 10.445, 8.519], [7.293, 3.114, 5.912], [2.915, 6.08, 5.386], [0.682, 3.117, 9.986], [3.371, 5.82, 8.542], [4.822, 3.277, 6.83], [7.117, 3.914, 8.94], [9.788, 2.424, 10.49], [1.555, 5.878, 6.276], [6.716, 6.047, 11.049], [3.652, 4.265, 8.959], [3.831, 10.454, 5.399], [1.917, 5.953, 7.857], [3.85, 1.557, 8.609], [6.113, 4.17, 6.358], [1.55, 0.578, 11.258], [6.819, 7.274, 9.988], [10.156, 6.709, 12.318], [5.695, 10.129, 12.214], [1.891, 1.73, 6.252], [5.171, 9.845, 7.538], [1.801, 2.028, 10.535], [8.015, 0.734, 7.068], [0.844, 2.901, 6.757], [8.718, 7.297, 12.995], [9.223, 9.119, 5.902], [2.683, 10.059, 7.684], [0.941, 3.118, 8.37], [0.276, 8.619, 9.594], [7.685, 8.52, 9.407], [2.395, 0.167, 6.197], [2.352, 6.124, 12.0], [8.139, 8.772, 12.443], [8.362, 2.306, 6.889], [1.058, 9.866, 10.292], [4.749, 7.971, 5.48], [0.517, 7.113, 6.019], [4.431, 6.442, 5.865], [9.214, 8.412, 9.916], [0.293, 8.938, 8.017], [9.273, 2.852, 13.094], [5.069, 9.499, 5.939], [8.732, 7.337, 14.591], [5.589, 5.548, 18.318], [8.46, 4.162, 17.174], [3.062, 9.216, 20.662], [4.179, 7.468, 20.951], [5.544, 0.465, 22.423], [7.326, 6.09, 17.373], [3.06, 5.721, 20.663], [4.177, 0.467, 20.948], [1.829, 6.188, 16.646], [5.995, 2.816, 13.27], [6.842, 9.21, 22.052], [3.062, 2.219, 20.661], [9.712, 7.494, 18.627], [8.312, 5.714, 20.663], [5.588, 2.211, 20.465], [7.987, 0.461, 22.474], [7.644, 3.954, 15.348], [7.61, 2.417, 14.169], [1.594, 9.215, 22.056], [0.694, 5.678, 18.265], [2.738, 3.968, 22.475], [1.545, 3.84, 18.063], [7.782, 0.729, 15.184], [7.986, 3.959, 22.472], [4.176, 3.969, 20.949], [7.991, 7.462, 22.48], [6.839, 2.21, 22.049], [2.991, 0.422, 17.189], [1.698, 0.448, 18.739], [9.79, 5.648, 16.739], [1.591, 2.217, 22.051], [3.156, 7.498, 17.267], [0.295, 3.967, 22.425], [8.313, 9.21, 20.662], [0.556, 9.187, 18.388], [6.726, 3.732, 18.068], [9.431, 7.462, 20.954], [9.427, 3.962, 20.949], [0.342, 9.206, 20.472], [6.842, 5.711, 22.052], [9.636, 0.335, 18.768], [5.699, 9.379, 18.324], [2.743, 7.469, 22.482], [8.38, 0.304, 17.024], [7.337, 8.859, 17.31], [4.399, 9.273, 16.844], [4.337, 0.443, 18.858], [5.59, 9.208, 20.468], [5.55, 7.462, 22.425], [5.366, 2.271, 18.329], [4.358, 3.992, 18.86], [5.545, 3.965, 22.423], [1.591, 5.717, 22.055], [4.28, 1.934, 16.725], [0.338, 2.211, 20.467], [9.264, 2.235, 17.001], [0.467, 2.146, 18.22], [5.589, 5.712, 20.467], [1.919, 9.14, 16.786], [0.339, 5.711, 20.469], [9.652, 4.036, 18.85], [6.749, 0.722, 18.103], [2.737, 0.468, 22.473], [8.311, 2.21, 20.659], [1.841, 7.488, 18.806], [0.3, 7.462, 22.43], [0.296, 0.467, 22.424], [4.505, 5.974, 16.749], [8.721, 7.422, 16.727], [4.701, 7.492, 18.802], [9.427, 0.461, 20.95], [2.652, 3.928, 15.854], [1.429, 1.484, 16.467], [3.842, 3.08, 12.728], [9.781, 9.266, 16.659], [5.841, 5.507, 14.616], [0.684, 9.853, 14.72]]}, "run_times": ["melt and quench of 2 cells with the learned potential PET-MAD, 64 runs (150 atoms): 1,851 to 4,333 s each on 4 vCPUs (AMD EPYC, Intel Xeon).", "r²SCAN relaxation, 127 runs (150 atoms): 107 to 1,980 s each on 16 vCPUs (AMD EPYC, Intel Xeon).", "HSE06 single point, 4 runs (150 atoms): 478 to 861 s each on 16 vCPUs (AMD EPYC, Intel Xeon)."]}